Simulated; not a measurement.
{"what": "The passage of one Ne atom from the gas through monolayer 1H-TaS₂ with no defect.", "series": ["Gases through monolayer 1H-TaS₂ with no defect (the gas changes)", "Ne through openings in monolayer 1H-TaS₂ (the opening changes)", "Ne through sheets with no defect (the sheet changes)"], "method": "Plane-wave PAW DFT in VASP 6.6.1, with Gaussian smearing of 0.1 eV, and a correction of the energy for the cell's dipole. Structures, and every value that names no other method, are from rev-vdW-DF2 on a shifted 2×2 k-mesh, at its own lattice constant. Structures, paths and vibrations are on quicker settings (450 eV, coarser grids and softer datasets), and the values under energies are single points at 500 eV. At each minimum and top the next lower total moment was tried too. So was the next higher, if the free guest and the empty sheet have that much, if moments were opposed, or if the gap for turning a spin was under 1.2 eV. Where a low-lying state had two or more unpaired electrons on separate atoms, one start with those opposed was tried as well. The values of optB86b-vdW, RPBE+D3(0) are single points at those structures, from rev-vdW-DF2's lowest spin state and any of another total within 0.4 eV, and not their own minima or saddles. r²SCAN+rVV10 isn't used, as it gave this metallic sheet a spin-density wave from some starts and none from others. D3 is added by the library dftd3, with no three-body term. Each value under energies includes the change that rev-vdW-DF2 gave on a shifted 4×4 k-mesh. The periodic cell is neutral, with one guest, and the sheet free-standing, with no substrate or field. Spin is collinear, with no spin–orbit coupling. Energies are static, with no zero-point or thermal terms, except where they say so.", "search": "The learned potential PET-MAD-S 1.6 proposed the structures. It relaxed the gas from 36 random places and turns within the sheet, each at a fixed height and within 2.1 Å of the cell's middle, and from ten above it. From 5 of the lowest of those in which the gas and the sheet stayed whole, it pulled the gas out to both sides, which gave 5 whole ways through. rev-vdW-DF2 followed the lowest from end to end, by our own optimiser: each image was relaxed across the path, with a spring to its proposed place, and the saddles of any highest humps were then converged with no spring. A saddle's order was tested only in the gas's own vibrations. Minima were relaxed in rev-vdW-DF2 with every atom free and the cell fixed. No way was tried on which the gas comes out in pieces or changes atoms with the sheet, and reactions weren't searched for, so a lower route or minimum may exist.", "lab_check": "This kind missed four of its five marks against measurements, in r²SCAN+rVV10, one of them only for want of two rates. The barriers out of bilayer silica's cage for Ar, Kr and Xe are 1% under, 11% over and 22% over those that we infer from release temperatures on Ru (Zhong et al., Adv. Funct. Mater. 29, 1806583), so their rise from Ar to Xe is 57% too steep. Ten wells on graphene are 19% deeper in all than values scaled from graphite's, and neon's twice as deep. Three wells' heights are within 4%. Of twelve measured limits on rates through perfect sheets, ten are met, and for two we have no rate. We found no measured barrier for a known vacancy, boundary or hole, so those are unchecked.", "known_errors": "The search can miss a lower path or minimum. Eight random cases were searched again, harder and from another seed: seven gave the same within 2 meV, and one a top 16% higher. In cells 1.8 times as large, three cases on graphene and h-BN had tops and wells within 7%. The other functionals are at the main one's lattice constant, so part of their spread is strain. In graphene and h-BN, RPBE gains about 0.8 eV for each Å by which the sheet's bonds lengthen in all, which can be most of a low barrier, and rev-vdW-DF2 a third of that. On the chalcogenides that turns the relaxations' noise into up to 0.01 eV, or all of helium's well. ", "definitions": "Energies count from the free, relaxed gas and the empty sheet, unless they say otherwise. The path runs from above the sheet to below it. A height is that of the gas's centre of mass over the sheet's middle plane, as that lies about the opening. A well is a minimum in which the gas is whole, and none of its atoms lies within 1.2 times their covalent radii's sum of one of the sheet's. A minimum that fails that test counts as bonded, but for a noble gas's. The energy that is simply called the well's is that of the lowest before the path's first hump, or where the faces are alike, of any deeper one after its last, whose mirror image would come first. One within the opening is any between the first and last humps, and can lie outside the sheet. The contacts are the shortest, and the tightest for the atoms' covalent radii, and needn't be whole shells. An element's widening is the mean move, away from the gas and within the sheet's plane, of its atom that is nearest to the gas and any up to 0.3 Å further.", "empty_sheet": {"cell": "Ta16S32", "lattice_constant_A": 3.323, "faces_are_alike": true, "widest_straight_channel_radius_to_the_nuclei_A": 1.91, "cell_moment_muB": 0}, "free_gas": {"moment_muB": 0}, "energies": {"top_over_the_free_gas_eV": {"rev-vdW-DF2": 5.44, "optB86b-vdW": 5.4, "RPBE+D3(0)": 5.94}, "well_over_the_free_gas_eV": {"rev-vdW-DF2": -0.041, "optB86b-vdW": -0.063, "RPBE+D3(0)": -0.048}, "well_within_the_opening_over_the_free_gas_eV": {"rev-vdW-DF2": 5.37, "optB86b-vdW": 5.33, "RPBE+D3(0)": 5.84}, "top_over_the_well_eV": {"rev-vdW-DF2": 5.48, "optB86b-vdW": 5.46, "RPBE+D3(0)": 5.99}, "top_over_the_well_within_the_opening_eV": {"rev-vdW-DF2": 0.063, "optB86b-vdW": 0.071, "RPBE+D3(0)": 0.103}}, "agreement": {"top_over_the_free_gas": "The 3 functionals span 0.54 eV (10% of rev-vdW-DF2's value), and agree on the sign.", "well_over_the_free_gas": "The 3 functionals span 0.022 eV (54% of rev-vdW-DF2's value), and agree on the sign."}, "the_gas's_vibrations_per_cm": {"about": "Harmonic, with the sheet held still, and negative where imaginary. Those under about 100 are within the noise.", "at_the_top": [445, 446], "along_the_path": 139}, "what_zero_point_energy_would_add_to_the_top_eV": 0.055, "rates": {"about": "Passages a second through one opening, from the gas at 1 bar, by harmonic transition-state theory with no tunnelling: the prefactor times exp(−top/kT). The prefactor has the ideal gas's free energy, and its vibrations and zero-point energy, free and at the top, with the sheet held still and soft or imaginary modes taken as at least 50 cm⁻¹. It counts one saddle, however many alike there are, and assumes that the opening is empty, so it's rough, by a factor of ten or more. A method whose rate would exceed that at which the gas arrives at the channel is left out.", "at_25_C": {"the_gas's_entropy_J_per_mol_K": 146, "log10_of_arrivals_per_s": 8.6, "log10_of_the_prefactor_per_s": 5.4, "log10_of_the_rate_per_s": {"rev-vdW-DF2": -86.5, "optB86b-vdW": -85.9, "RPBE+D3(0)": -95.0}, "spread_in_decades": 9.1}, "at_400_C": {"the_gas's_entropy_J_per_mol_K": 163, "log10_of_arrivals_per_s": 8.4, "log10_of_the_prefactor_per_s": 5.7, "log10_of_the_rate_per_s": {"rev-vdW-DF2": -35.0, "optB86b-vdW": -34.7, "RPBE+D3(0)": -38.8}, "spread_in_decades": 4.0}}, "well_before_the_top": {"height_A": 4.55, "closest_contacts_A": ["Ne to S 3.53", "Ne to S 3.55", "Ne to S 3.56"], "bader_charge_e": -0.01, "largest_move_of_a_sheet_atom_A": 0.01, "cell_moment_muB": 0}, "well_within_the_opening": {"height_A": 0.0, "closest_contacts_A": ["Ne to Ta 2.17", "Ne to Ta 2.17", "Ne to Ta 2.18"], "bader_charge_e": -0.1, "widening_A": {"Ta": 0.25}, "largest_move_of_a_sheet_atom_A": 0.26, "cell_moment_muB": 0}, "top_of_the_path": {"height_A": 0.76, "closest_contacts_A": ["Ne to Ta 2.27", "Ne to Ta 2.27", "Ne to Ta 2.27"], "bader_charge_e": -0.12, "widening_A": {"Ta": 0.22}, "largest_move_of_a_sheet_atom_A": 0.35, "cell_moment_muB": 0, "energy_of_deforming_the_sheet_alone_eV": 1.67}, "path": {"about": "In rev-vdW-DF2 on the quicker settings and the coarser mesh, with the smearing's entropy. Here energies count from the first image, in which the gas is already near the sheet, at about -0.04 eV from the free gas. The images include the saddles that were climbed. The others are only roughly relaxed, on springs, and can lie a few per cent over those. Of two humps that mirror each other only one was climbed. ", "images_height_A": [4.57, 4.03, 3.51, 3.0, 2.5, 1.98, 1.46, 0.76, 0.46, 0.01, -0.45, -0.93, -1.45, -1.98, -2.5, -3.0, -3.51, -4.03, -4.57], "images_eV": [0.0, 0.04, 0.26, 0.89, 2.08, 3.68, 4.98, 5.47, 5.46, 5.4, 5.45, 5.46, 4.99, 3.69, 2.09, 0.9, 0.25, 0.04, 0.0], "saddles": [{"height_A": 0.76, "eV": 5.47}]}, "structures": {"about": "Cartesian positions in Å, from rev-vdW-DF2, of the guest and then of 24 of the sheet's atoms about its way.", "cell": [[13.294, 0.0, 0.0], [-6.647, 11.513, 0.0], [0.0, 0.0, 17.0]], "empty": ["Ta 0.00 1.92 0.00", "S 1.66 0.96 1.57", "S 1.66 0.96 -1.57", "Ta -1.66 4.79 0.00", "S 0.00 3.84 1.57", "S 0.00 3.84 -1.57", "Ta 1.66 -0.96 0.00", "S 3.32 -1.92 1.56", "S 3.32 -1.92 -1.56", "Ta 3.31 1.92 0.00", "S 4.98 0.96 1.55", "S 4.98 0.96 -1.55", "Ta 1.65 4.79 0.00", "Ta -3.32 -3.82 0.00", "Ta -4.98 -0.96 0.00", "S -3.32 -1.92 1.57", "S -3.32 -1.92 -1.57", "Ta -3.33 1.92 0.00", "S -1.66 0.96 1.57", "S -1.66 0.96 -1.57", "Ta -0.01 -3.83 0.00", "Ta -1.66 -0.96 0.00", "S 0.00 -1.91 1.57", "S 0.00 -1.92 -1.57"], "well_before_the_top": ["Ne 0.02 0.00 4.55", "Ta 0.00 1.92 0.00", "S 1.66 0.96 1.57", "S 1.66 0.96 -1.57", "Ta -1.66 4.79 0.00", "S 0.00 3.84 1.57", "S 0.00 3.84 -1.57", "Ta 1.66 -0.96 0.00", "S 3.32 -1.92 1.56", "S 3.32 -1.92 -1.56", "Ta 3.32 1.92 0.00", "S 4.98 0.96 1.56", "S 4.98 0.96 -1.56", "Ta 1.66 4.79 0.00", "Ta -3.32 -3.83 0.00", "Ta -4.98 -0.96 0.00", "S -3.33 -1.92 1.57", "S -3.33 -1.92 -1.57", "Ta -3.33 1.92 0.00", "S -1.66 0.96 1.56", "S -1.66 0.96 -1.57", "Ta -0.01 -3.83 0.00", "Ta -1.67 -0.96 0.00", "S 0.00 -1.92 1.57", "S 0.00 -1.92 -1.57"], "well_within_the_opening": ["Ne -0.02 0.01 0.00", "Ta 0.00 2.18 0.00", "S 1.74 1.00 1.57", "S 1.74 1.01 -1.57", "Ta -1.64 4.80 0.00", "S 0.01 3.92 1.63", "S 0.01 3.92 -1.63", "Ta 1.87 -1.08 0.00", "S 3.39 -1.96 1.62", "S 3.39 -1.95 -1.62", "Ta 3.35 1.94 0.00", "S 5.01 0.95 1.56", "S 5.01 0.95 -1.56", "Ta 1.66 4.82 0.00", "Ta -3.35 -3.85 0.00", "Ta -4.97 -0.98 0.00", "S -3.39 -1.97 1.63", "S -3.39 -1.97 -1.63", "Ta -3.30 1.90 0.00", "S -1.74 1.00 1.60", "S -1.74 1.00 -1.60", "Ta -0.01 -3.87 0.00", "Ta -1.89 -1.09 0.00", "S 0.00 -2.01 1.57", "S 0.00 -2.01 -1.57"], "top_of_the_path": ["Ne 0.00 0.00 0.86", "Ta 0.00 2.14 0.10", "S 1.95 1.12 1.67", "S 1.63 0.94 -1.41", "Ta -1.66 4.84 0.00", "S -0.01 3.95 1.65", "S -0.01 3.85 -1.57", "Ta 1.85 -1.07 0.10", "S 3.42 -1.98 1.65", "S 3.33 -1.92 -1.57", "Ta 3.42 1.97 -0.03", "S 5.06 0.95 1.50", "S 4.98 0.91 -1.61", "Ta 1.65 4.82 0.00", "Ta -3.35 -3.83 0.00", "Ta -5.02 -0.98 0.00", "S -3.42 -1.96 1.65", "S -3.34 -1.91 -1.57", "Ta -3.44 1.99 -0.03", "S -1.95 1.12 1.65", "S -1.64 0.95 -1.40", "Ta 0.01 -3.95 -0.03", "Ta -1.85 -1.07 0.10", "S 0.00 -2.25 1.67", "S 0.00 -1.88 -1.41"]}, "run_times": ["rev-vdW-DF2 relaxations of the perfect sheet's unit in VASP, at eight lattice constants (3 atoms): 879 s on 8 vCPUs (AMD EPYC).", "rev-vdW-DF2 relaxation in VASP, with any trials of other spin states, 5 runs (48 to 49 atoms): 1,015 to 1,810 s each on 32 vCPUs (AMD EPYC).", "a search for resting places and paths, by the learned potential PET-MAD-S 1.6 (49 atoms): 266 s on 8 vCPUs (AMD EPYC).", "rev-vdW-DF2 relaxation of one image across its path, in VASP, 19 runs (49 atoms): 307 to 1,109 s each on 16 vCPUs (AMD EPYC, Intel Xeon).", "rev-vdW-DF2 search for a saddle in VASP, with the guest's vibrations and any trials of other spin states there (49 atoms): 1,222 s on 32 vCPUs (AMD EPYC).", "single points in VASP, with any trials of other spin states, by rev-vdW-DF2, optB86b-vdW, RPBE+D3(0), 4 runs (48 to 49 atoms): 4,416 to 5,747 s each on 16 vCPUs (AMD EPYC, Intel Xeon).", "single points in VASP, with any trials of other spin states, by rev-vdW-DF2 (48 atoms): 780 s on 16 vCPUs (AMD EPYC).", "single points in VASP, with any trials of other spin states, by rev-vdW-DF2, optB86b-vdW, RPBE+D3(0) (1 atoms): 138 s on 8 vCPUs (AMD EPYC).", "single points in VASP, with any trials of other spin states, by rev-vdW-DF2 (1 atoms): 63 s on 8 vCPUs (AMD EPYC)."]}